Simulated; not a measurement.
{"formula": "Ag7Au4Sb", "space_group": "C2/m", "property": "orbital make-up of the electronic states", "method": {"name": "r²SCAN, with Löwdin's projections of the states", "program": "our DFT code", "known_error": "In our tests on 61 crystals, our DFT code and VASP agreed within 0.05 eV on a centre and 1 point on a share nine times in ten, but another choice of orbitals often changes a share by 10 to 60% of itself, and typically moves a centre by 0.1 eV, or by 0.3 for an early metal's d and 0.7 for a metal's p."}, "notes": ["Our DFT code projects the states on free atoms' orbitals, made orthogonal by Löwdin's method, and our own script averages over energy, so counts and shares are approximate.", "A shell's centre is the mean energy of the middle 80% of its filled states, over all its element's atoms, and its marks are the means around their 10% and 90% points. Its count includes its share of the bonds, so a formally empty shell has one too.", "Energies are from the Fermi level, and states are counted down to −12 eV, or −17 for Sb 5s and Sb 5p. A shell may have gaps between its marks, so its centre is a mean and needn't be a level. Weight in a distant band can pull a mark far out, and the centre too.", "Densities of states are of both spins, and are converged to about 5%, except beside narrow peaks and in dips. Those at the Fermi level are averaged over about 0.1 eV, so beside a steep edge they take in its tail.", "These states are calculated without spin–orbit coupling, which would split Au 5d and Sb 5p."], "caution": "Some of these results are doubtful; see the notes after them.", "values": {"filled_shells": {"Ag 4d": {"electrons_per_atom": 9.9, "centre_eV": -4.74, "lower_mark_eV": -6.2, "upper_mark_eV": -3.2}, "Au 5d": {"electrons_per_atom": 9.8, "centre_eV": -4.37, "lower_mark_eV": -6.1, "upper_mark_eV": -2.8}, "Sb 5s": {"electrons_per_atom": 1.8, "centre_eV": -9.49, "lower_mark_eV": -11.2, "upper_mark_eV": -2.3}, "Sb 5p": {"electrons_per_atom": 3.7, "centre_eV": -3.82, "lower_mark_eV": -6.9, "upper_mark_eV": -0.6}}, "states_at_the_fermi_level_per_eV_per_atom": 0.26, "mean_states_per_eV_per_atom_in_ranges_from_the_fermi_level": {"−1.5 to 0 eV": 0.28, "−0.3 to 0 eV": 0.25, "0 to 0.3 eV": 0.25, "0 to 1.5 eV": 0.26}, "shares_at_the_fermi_level_percent": {"Sb 5p": 18, "Ag 4d": 10, "Au 5d": 9, "Sb 5s": 1, "the rest": 62}, "states_at_the_fermi_level_per_eV_per_atom_of_its_element": {"Ag 4d": 0.043, "Au 5d": 0.07, "Sb 5s": 0.038, "Sb 5p": 0.56}}, "structure": {"cell": {"a": 9.319, "b": 4.15, "c": 11.879, "beta": 109.63}, "sites": [["Ag", "2a", 0, 0, 0], ["Ag", "4i", 0.0001, 0, 0.2419], ["Ag", "4i", 0.3318, 0, 0.5911], ["Ag", "4i", 0.3356, 0, 0.838], ["Au", "4i", 0.3316, 0, 0.3241], ["Au", "4i", 0.3323, 0, 0.0808], ["Sb", "2c", 0, 0, 0.5]], "relaxed_in": "r²SCAN", "starting_structure": "a calculated one from the Alexandria database"}, "ground_state": {"method": "r²SCAN", "program": "our DFT code", "energy_above_hull_meV_per_atom": 36, "magnetic_order": "none"}, "notes_on_the_results": {"notes": ["Within 1.5 eV of the Fermi level the density of states, per eV and atom and averaged over about 0.1 eV, is highest (0.31) at −1.25 eV. Within 1.5 eV of the Fermi level it is lowest (0.23) at +1.35 eV.", "The rest of the states lies in shells that aren't named, such as most elements' outer s, or in no orbital, as between the atoms. At the Fermi level it is so large that the named shells are a poor description. Most metals' empty p shells aren't projected on, so their neighbours' counts and shares take in part of that weight."]}, "run_times": {"this_property": ["Our DFT code, r²SCAN single point with density of states (12 atoms, 10×10×10 k-mesh, 18×18×18 k-mesh for the density of states): 3.1 min on 16 vCPUs (AMD EPYC)."]}}